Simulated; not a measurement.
{"film": "amorphous TeO₂", "guest": "W", "method": "Plane-wave PAW DFT in our DFT code, at Γ, in fixed periodic cells with one added atom of the guest. Many starts were proposed by a learned potential, and r²SCAN found every structure here, with a cutoff of 330 eV, coarse grids and a held total spin. Energies are single points at those structures, with a free spin and the program's search for lower electronic states, in r²SCAN, r²SCAN+rVV10 and PBEsol at 570 eV, and in HSE06 and DD-PBE0 at 510 eV. (The cutoffs are smooth, and the program's warnings quote their upper ends, 10% higher.) Another method may prefer another site, spin or path than r²SCAN's. DD-PBE0 is PBE0 with 1/ε∞ of exact exchange, here 0.22. A full shell with a wide gap was tested for a magnetic state only in r²SCAN. There is no spin–orbit coupling, and no thermal or zero-point term. A cell's highest filled and lowest empty Kohn–Sham levels are given where they lie at the guest, shifted for its images, which can put them outside the gap.", "cells": "The film is modelled by 6 periodic cells, with no surface, which were chosen from 8 for a low energy and a wide gap. First the learned potential PET-MAD-S 1.6 quenched them from the melt at a median rate of about 50 K/ps, with springs to keep hot anions from pairing. r²SCAN, in an earlier build of our DFT code, then aged each by keeping whichever of over 100 local disturbances lowered it, and r²SCAN+rVV10 relaxed it to zero stress. This record uses 2 of them.", "check_against_measurements": "We found no measured energy of solution or charge level to check these against. Ten ions' bonds in silica, two silicate glasses and As₂Se₃ were a mean of 3.7% from those in X-ray absorption, and mostly too long, which missed our mark of 3%. The measured ions have compensating charges nearby, which these lack, and six are in a glass of another composition.", "known_errors": "Cells scatter by a median 0.14 eV, and in 10 trials another seed's first search moved the stablest energy by a mean of 0.15 eV (each about 6% of a typical one), and at worst by 0.65 eV. In cells four times as large, 9 energies at charge +1 moved by a mean of 0.02 eV (about 1%), 16 at +2 by 0.10 eV (2%), and 10 at higher charges by 0.25 eV (5%), and at worst by 0.53 eV. About a tenth of charged sites have a potential that is centred away from the guest, and can be further off. VASP's r²SCAN, at the same structures, differed from 21 energies of solution by a mean of 0.04 eV (1.5%). A search twice as hard found a site over 0.1 eV lower for 16 of 81 charges, and ended that much higher for 3. Real films have rarer and deeper sites, and other defects, than a few small cells do, and their density may differ.", "film_alone": {"atoms_in_a_cell": {"O": 68, "Te": 34}, "density_g_per_cm3": 5.61, "r²SCAN_permittivity_at_Γ_as_a_median_of_three_cells": {"static": 24.56, "optical": 4.49}, "gap_at_Γ_eV": {"r²SCAN": 3.12, "r²SCAN+rVV10": 3.09, "PBEsol": 2.74, "HSE06": 3.91, "DD-PBE0": 4.42}}, "definitions": "An energy of solution is that of moving one atom from its own crystal (bcc W, relaxed in each semilocal method on a dense mesh), or from the vacuum, to the lowest site found in a cell. Any electrons go to or from the middle of that method's gap. A real contact sets another Fermi level, and each eV higher adds the charge × 1 eV, so a negative energy needn't mean that the metal dissolves. A charge is the whole cell's, and needn't be the guest's oxidation state. Its images are corrected by Kumagai and Oba's scheme. Charges from 0 to +6 were tried. A learned potential relaxed over 100 starts in a cell, in its voids and its bonds, and at each charge r²SCAN relaxed the lowest few and some others. In cell 1 r²SCAN also started from low sites found there for Mo. In cell 2 r²SCAN also started from low sites found there for Mo and Ti. The guest replaces no atom, so a slow reaction with the film could end lower. A charge has values only if r²SCAN leaves no loose electron, hole or spin in the film in at least half of the cells, though the film's own bonds may take up or give a pair of electrons. A level under 0 or over the gap lies in a band. Two of the film's atoms count as bonded up to 0.33 Å over their covalent radii's sum, unless both are Si, Ge, B or P and they share two or more N, O or C neighbours. A bond is listed as broken or made only if their distance also changes by over 0.5 Å, and a metal's contacts with metals, Si or Ge aren't listed.", "stablest_charge_at_mid-gap": {"r²SCAN": "0", "r²SCAN+rVV10": "0", "PBEsol": "0", "HSE06": "0", "DD-PBE0": "0"}, "its_mean_energy_of_solution_eV": {"from_its_crystal": {"r²SCAN": -2.73, "r²SCAN+rVV10": -2.84, "PBEsol": -2.64}, "from_the_free_atom": {"r²SCAN": -10.65, "r²SCAN+rVV10": -11.19, "PBEsol": -11.78, "HSE06": -9.97, "DD-PBE0": -10.06}}, "references'_moments_μB": {"the_free_atom": 6.0}, "mean_charge_levels_over_the_valence_edge_eV": {"r²SCAN": {"+6/+4": 1.21, "+4/0": 1.39}, "r²SCAN+rVV10": {"+6/+4": 1.2, "+4/0": 1.38}, "PBEsol": {"+6/+4": 1.13, "+4/+2": 1.21, "+2/0": 1.27}, "HSE06": {"+6/+4": 1.77, "+4/0": 1.94}, "DD-PBE0": {"+6/+4": 2.01, "+4/0": 2.18}}, "methods_agree_on": {"the_stablest_charge": true, "the_sign_from_its_crystal": true, "the_sign_from_the_free_atom": true}, "by_charge": {"0": {"mean_from_its_crystal_eV": {"r²SCAN": -2.73, "r²SCAN+rVV10": -2.84, "PBEsol": -2.64}, "mean_from_the_free_atom_eV": {"r²SCAN": -10.65, "r²SCAN+rVV10": -11.19, "PBEsol": -11.78, "HSE06": -9.97, "DD-PBE0": -10.06}, "r²SCAN_lowest_sites": {"cell 1": {"film's_bonds_changed": {"broken": {"Te–O": 11}, "made": {"Te–O": 4, "Te–Te": 2}}, "neighbours_Å": "O 1.74, O 1.80, O 1.84, O 2.00, O 2.08, O 2.17", "guest's_Bader_charge_e": 3.1, "cell's_moment_μB": 0}, "cell 2": {"from_its_crystal_eV": -2.49, "film's_bonds_changed": {"broken": {"Te–O": 12}, "made": {"Te–O": 8, "Te–Te": 1}}, "neighbours_Å": "O 1.73, O 1.77, O 1.88, O 1.96, O 2.11, O 2.35", "guest's_Bader_charge_e": 3.06, "cell's_moment_μB": 0, "atoms_within_3.6_Å_of_the_guest_xyz": "O -1.56 -0.13 -0.71; O 0.66 1.43 -0.81; O 0.82 -1.39 -0.95; O -0.31 1.13 1.57; O -0.52 -1.30 1.57; O 2.09 -0.22 1.04; Te -0.97 0.06 3.03; Te 2.39 -2.48 -0.63"}}}, "+2": {"mean_from_its_crystal_eV": {"r²SCAN": -2.34, "r²SCAN+rVV10": -2.46, "PBEsol": -2.44}, "mean_from_the_free_atom_eV": {"r²SCAN": -10.26, "r²SCAN+rVV10": -10.82, "PBEsol": -11.59, "HSE06": -9.82, "DD-PBE0": -9.93}, "r²SCAN_lowest_sites": {"cell 1": {"charge_correction_in_that_eV": 0.13, "film's_bonds_changed": {"broken": {"Te–O": 9}, "made": {"Te–O": 4, "Te–Te": 1}}, "neighbours_Å": "O 1.75, O 1.87, O 1.91, O 1.92, O 2.02, O 2.10", "guest's_Bader_charge_e": 3.13, "cell's_moment_μB": 0}, "cell 2": {"from_its_crystal_eV": -2.12, "charge_correction_in_that_eV": 0.11, "film's_bonds_changed": {"broken": {"Te–O": 7}, "made": {"Te–O": 5}}, "neighbours_Å": "O 1.74, O 1.76, O 1.90, O 2.07, O 2.11, O 2.13", "guest's_Bader_charge_e": 3.05, "cell's_moment_μB": 0}}}, "+4": {"mean_from_its_crystal_eV": {"r²SCAN": -2.06, "r²SCAN+rVV10": -2.17, "PBEsol": -2.12}, "mean_from_the_free_atom_eV": {"r²SCAN": -9.98, "r²SCAN+rVV10": -10.52, "PBEsol": -11.27, "HSE06": -9.92, "DD-PBE0": -9.96}, "r²SCAN_lowest_sites": {"cell 1": {"charge_correction_in_that_eV": 0.49, "film's_bonds_changed": {"broken": {"Te–O": 13}, "made": {"Te–O": 8}}, "neighbours_Å": "O 1.73, O 1.88, O 1.90, O 1.97, O 1.99, O 2.11", "guest's_Bader_charge_e": 3.13, "cell's_moment_μB": 0, "lowest_empty_level": {"over_the_film's_valence_edge_eV": 2.02, "share_on_the_guest": 0.3}}, "cell 2": {"from_its_crystal_eV": -2.02, "charge_correction_in_that_eV": 0.83, "film's_bonds_changed": {"broken": {"Te–O": 5}, "made": {"Te–O": 3}}, "neighbours_Å": "O 1.74, O 1.80, O 1.92, O 1.92, O 1.97", "guest's_Bader_charge_e": 3.01, "cell's_moment_μB": 0, "lowest_empty_level": {"over_the_film's_valence_edge_eV": 2.13, "share_on_the_guest": 0.43}, "atoms_within_3.6_Å_of_the_guest_xyz": "O -0.48 -0.81 1.46; O 1.66 0.68 0.19; O 0.63 -1.51 -1.00; O -0.80 1.73 0.18; O -1.40 -0.08 -1.38; Te -1.87 1.64 -2.21; Te 3.14 -0.82 0.86; Te -0.22 -2.08 -2.67; O -0.31 1.15 -3.33"}}}}, "charges_with_no_value": {"+1": "In r²SCAN a hole lies in the film, or in a new bond between its anions, in most or all of the cells.", "+3": "In r²SCAN much of the spin lies in the film, away from the guest, in most or all of the cells.", "+5": "In r²SCAN an electron lies in the film, away from the guest, in most or all of the cells."}, "doubts": ["Some of these results are doubtful; see the notes after them."], "notes_on_the_results": {"doubts": ["No lower charge than the stablest was tried."]}, "run_times": ["the guest's starting places, by geometry alone, 2 runs: 6 s each on 4 vCPUs (AMD EPYC 9755).", "relaxations with a learned potential, and not DFT, 28 runs (103 atoms): 7 to 26 s each on one shared H100.", "relaxations at each charge, in r²SCAN at the searches' cutoff, in our DFT code, 2 runs (103 atoms): 196 to 207 s each on one H100.", "relaxations at each charge, in r²SCAN at the searches' cutoff, in our DFT code, 10 runs (103 atoms): 418 to 3,075 s each on 4 vCPUs (AMD EPYC 9755).", "relaxations of the film with the guest taken out, in r²SCAN at the searches' cutoff, in our DFT code, 6 runs (102 atoms): 458 to 1,287 s each on 4 vCPUs (AMD EPYC 9755).", "single points in r²SCAN, with the search for lower states, in our DFT code, 6 runs (102 atoms): 119 to 317 s each on 8 vCPUs (AMD EPYC 9755).", "single points in r²SCAN, then r²SCAN+rVV10, then PBEsol, with the search for lower states, in our DFT code, 10 runs (102 to 103 atoms): 82 to 273 s each on 8 vCPUs (AMD EPYC, AMD EPYC 9755).", "single points in HSE06, then DD-PBE0, with the search for lower states, in our DFT code, 2 runs (102 atoms): 13 to 18 s each on one H200.", "single points in HSE06, then DD-PBE0, with the search for lower states, in our DFT code, 8 runs (103 atoms): 15 to 44 s each on one H100.", "the free atom in r²SCAN, in our DFT code (1 atoms): 44 s on 8 vCPUs (AMD EPYC).", "the free atom in r²SCAN+rVV10, in our DFT code (1 atoms): 45 s on 8 vCPUs (AMD EPYC).", "the free atom in PBEsol, in our DFT code (1 atoms): 18 s on 8 vCPUs (AMD EPYC).", "the free atom in HSE06, in our DFT code (1 atoms): 46 s on 8 vCPUs (AMD EPYC).", "the free atom in DD-PBE0, in our DFT code (1 atoms): 68 s on 8 vCPUs (AMD EPYC 9755).", "the guest's own crystal, relaxed in r²SCAN, in our DFT code (1 atoms): 10 s on 8 vCPUs (AMD EPYC).", "the guest's own crystal, relaxed in r²SCAN+rVV10, in our DFT code (1 atoms): 9 s on 8 vCPUs (AMD EPYC).", "the guest's own crystal, relaxed in PBEsol, in our DFT code (1 atoms): 8 s on 8 vCPUs (AMD EPYC)."]}